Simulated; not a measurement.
{"material": "Bi(0001) on Ti₂N(111) (anti-rutile structure)", "family": "metal films on conducting carbides and nitrides", "design": {"metal": "Bi(0001)", "substrate": "Ti2N(111)"}, "interface": "Bi(0001) on Ti₂N(111) (anti-rutile structure)", "metal_structure": "α-arsenic", "model": "A clean film on a clean face, at 0 K. It is strained to a common cell with at least six of its atoms to a layer, and never to a smaller one or a multiple of that, even where the two lattices match, so it usually meets the face at many different sites. The work of adhesion is the work to part them, or twice the metal's surface energy if that is less. The contact angle follows from it by the Young–Dupré equation.", "method": "r²SCAN+rVV10 with PAW at 450 eV, in the DFT code. The learned potential PET-MAD searched for the face's reconstruction and the film's placing, and DFT relaxed the lowest that it found, with the ceramic's lower half held and the film's outer layers rigid. There is no dipole correction. Each material's crystal and surface energy, and an insulator's band edges, were calculated once beforehand, and aren't among this design's timed runs.", "check_against_measurements": {"summary": "The work of adhesion was compared with published wetting, mostly read at second hand (Samsonov 1980, Xiao 1996, Nicholas 1998, Frage 2002, and others). Nearly all is of liquid drops, whose works were divided by 0.78, the median ratio of the liquids' measured tensions to the calculated surface energies. Only six pairs on these crystals were scored, too few for a verdict. Changes between Ag, Cu, Co and Ni on TiN were 0.89 J/m² off, against 1.68 for predicting none. The one change of substrate was 2.7 J/m² off, against a single doubtful angle for Co on ZrN, so the least change is supported only for a change of metal. On TiN and TiC, Ag, Cu, Co and Sn came out 0.5 to 1.2 J/m² too high. Pairs that reacted in the laboratory or were disputed were left out, though some are allowed here, such as Co on TiC. The angle was not scored, and the height is unchecked. Those six are all on the rock salt structure. Two that were found later, Cu on Mo₂C and Ag on Ti₂SnC, were missed by 0.1 and 0.2 J/m². The second was calculated to wet fully, so its value is just twice silver's surface energy. The other structures are unchecked, as are films of Sb, Bi and compounds.", "properties": {"work of adhesion": {"bar": "missed, with an error in a change of 1.30 J/m² where at most 0.45 was allowed, on 4 independent changes where 8 were needed", "least_change_taken_as_resolved": "1.5 J/m²"}}}, "known_limit": "The work to part is the strained film's, while the metal's surface energy is the unstrained one. The contact angle, the cap on the work of adhesion and any interface energy therefore mix the two, and may be biased where the strain changes the film's area by over 5%, as it does in this cell. The size of that bias wasn't calculated.", "warnings": ["To fit the cell, the film is strained by over 7% in one direction, far more than a thick film would hold. The work to part is that strained film's, while the metal's surface energy, which sets the contact angle and caps the work of adhesion, is the unstrained one.", "There is no spin–orbit coupling, which weakens the bonds of metallic bismuth, and lowers the conduction edge of a compound of lead or bismuth."], "caution": "Some of these results are doubtful; see the notes after them.", "work_of_adhesion_J_per_m2": 0.62, "work_to_part_J_per_m2": 1.28, "work_to_part_before_sides_relax_J_per_m2": 2.37, "work_to_part_by_PET_MAD_J_per_m2": 1.05, "given_back_as_sides_relax_J_per_m2": {"film": 0.86, "ceramic": 0.23}, "contact_angle_degrees": 0, "metal_surface_energy_J_per_m2": 0.31, "ceramic_surface_energy_mean_of_both_faces_J_per_m2": 2.54, "first_layer_above_highest_ceramic_atom_angstrom": 2.24, "first_layer_to_nearest_ceramic_atom": {"Bi–Ti": {"least_angstrom": 2.7, "mean_angstrom": 2.88, "film_atoms": 8, "film_atoms_near_the_least": 6, "near_means_within_angstrom": 0.35}, "Bi–N": {"least_angstrom": 3.29, "mean_angstrom": 3.54, "film_atoms": 8, "film_atoms_near_the_least": 5, "near_means_within_angstrom": 0.35}}, "in_the_top_angstrom_of_a_cell_of_the_bare_face": "2 N and 4 Ti", "area_angstrom2": 128.4, "film_principal_strains": [-0.0035, -0.0899], "angle_as_laid_between_film_shortest_in_plane_bond_and_face_shortest_repeat_degrees": 9.5, "k_mesh": [3, 2, 1], "crystals": ["Ti₂N is indexed in P42/mnm, with a = 4.925 Å, c = 3.019 Å, as DFT relaxed it. It started from the Crystallography Open Database's entry 1100031, which PET-MAD relaxed first.", "Bi is indexed in R-3m, with a = 4.521 Å, c = 12.034 Å, as DFT relaxed it. It started from the Crystallography Open Database's entry 9009658, which PET-MAD relaxed first."], "structure_relaxed_by_PET_MAD": {"cell_angstrom": [[-2.622, 11.114, 0.0], [-11.553, 0.0, 0.0], [0.0, 0.0, 31.649]], "elements": ["Ti", "Ti", "Ti", "Ti", "Ti", "Ti", "Ti", "Ti", "Ti", "Ti", "Ti", "Ti", "N", "N", "N", "N", "Ti", "Ti", "Ti", "Ti", "N", "N", "N", "N", "Ti", "Ti", "Ti", "Ti", "N", "N", "N", "N", "Ti", "Ti", "Ti", "Ti", "Ti", "Ti", "Ti", "Ti", "Ti", "Ti", "Ti", "Ti", "N", "N", "N", "N", "Ti", "Ti", "Ti", "Ti", "Ti", "Ti", "Ti", "Ti", "Ti", "Ti", "Ti", "Ti", "N", "N", "N", "N", "Ti", "Ti", "Ti", "Ti", "N", "N", "N", "N", "Ti", "Ti", "Ti", "Ti", "Ti", "Ti", "Ti", "Ti", "Ti", "Ti", "Ti", "Ti", "N", "N", "N", "N", "Ti", "Ti", "Ti", "Ti", "N", "N", "N", "N", "Bi", "Bi", "Bi", "Bi", "Bi", "Bi", "Bi", "Bi", "Bi", "Bi", "Bi", "Bi", "Bi", "Bi", "Bi", "Bi", "Bi", "Bi", "Bi", "Bi", "Bi", "Bi", "Bi", "Bi", "Bi", "Bi", "Bi", "Bi", "Bi", "Bi", "Bi", "Bi", "Bi", "Bi", "Bi", "Bi", "Bi", "Bi", "Bi", "Bi", "Bi", "Bi", "Bi", "Bi", "Bi", "Bi", "Bi", "Bi"], "positions_angstrom": [[-7.024, 7.767, 5.558], [-2.825, 2.21, 5.558], [-12.801, 7.767, 5.558], [-8.602, 2.21, 5.558], [-4.102, 8.171, 5.78], [-11.456, 2.614, 5.78], [-9.879, 8.171, 5.78], [-5.68, 2.614, 5.78], [-5.883, 10.481, 5.756], [-1.684, 4.924, 5.756], [-11.659, 10.481, 5.756], [-7.46, 4.924, 5.756], [-8.65, 6.56, 5.5], [-4.451, 1.003, 5.5], [-2.874, 6.56, 5.5], [-10.228, 1.003, 5.5], [-2.934, 10.905, 5.914], [-10.287, 5.348, 5.914], [-8.71, 10.905, 5.914], [-4.511, 5.348, 5.914], [-5.776, 8.736, 6.795], [-1.577, 3.179, 6.795], [-11.552, 8.736, 6.795], [-7.353, 3.179, 6.795], [-8.59, 6.606, 7.736], [-4.391, 1.049, 7.736], [-2.814, 6.606, 7.736], [-10.167, 1.049, 7.736], [-2.904, 10.907, 7.95], [-10.258, 5.35, 7.95], [-8.68, 10.907, 7.95], [-4.482, 5.35, 7.95], [-5.704, 7.018, 7.94], [-1.505, 1.461, 7.94], [-11.48, 7.018, 7.94], [-7.281, 1.461, 7.94], [-7.427, 9.274, 7.915], [-3.228, 3.717, 7.915], [-13.203, 9.274, 7.915], [-9.004, 3.717, 7.915], [-4.554, 9.689, 8.15], [-11.908, 4.132, 8.15], [-10.331, 9.689, 8.15], [-6.132, 4.132, 8.15], [-7.354, 7.538, 9.091], [-3.155, 1.981, 9.091], [-13.13, 7.538, 9.091], [-8.931, 1.981, 9.091], [-2.775, 10.95, 10.023], [-10.119, 5.364, 10.02], [-8.516, 10.887, 10.025], [-4.325, 5.337, 10.008], [-7.216, 5.9, 10.366], [-3.014, 0.363, 10.413], [-1.439, 5.919, 10.379], [-8.782, 0.366, 10.384], [-9.079, 8.035, 10.14], [-4.862, 2.482, 10.163], [-3.277, 8.074, 10.164], [-10.631, 2.505, 10.173], [-4.447, 9.766, 10.268], [-11.817, 4.195, 10.224], [-10.222, 9.749, 10.235], [-6.023, 4.182, 10.234], [-6.195, 8.647, 10.379], [-1.998, 3.067, 10.387], [-11.948, 8.615, 10.383], [-7.769, 3.068, 10.397], [-9.072, 6.437, 11.398], [-4.867, 0.885, 11.404], [-3.281, 6.453, 11.359], [-10.657, 0.935, 11.413], [-4.361, 9.666, 12.36], [-11.754, 4.144, 12.262], [-10.122, 9.694, 12.291], [-5.911, 4.106, 12.286], [-7.049, 10.388, 12.677], [-2.858, 4.853, 12.615], [-12.798, 10.389, 12.477], [-8.571, 4.832, 12.587], [-5.083, 6.871, 12.307], [-0.897, 1.319, 12.522], [-10.827, 6.879, 12.453], [-6.654, 1.318, 12.346], [-6.085, 8.618, 12.457], [-1.891, 3.098, 12.448], [-11.849, 8.626, 12.476], [-7.637, 3.065, 12.518], [-7.76, 7.552, 12.573], [-3.582, 2.008, 12.747], [-2.005, 7.577, 12.661], [-9.356, 2.017, 12.731], [-2.622, 0.271, 12.548], [-12.593, 5.865, 12.586], [-8.392, 0.281, 12.604], [-6.785, 5.823, 12.607], [-14.162, 10.558, 14.83], [-19.974, 11.738, 15.016], [-23.532, 12.734, 16.57], [-18.026, 18.073, 14.77], [-21.882, 16.998, 16.428], [-13.01, 15.348, 14.706], [-23.337, 19.606, 14.757], [-26.241, 19.143, 16.43], [-16.103, 13.13, 15.549], [-18.745, 14.875, 14.93], [-21.328, 14.333, 17.826], [-17.433, 17.998, 17.709], [-20.233, 19.302, 17.909], [-24.668, 16.868, 17.734], [-17.316, 10.296, 15.586], [-24.666, 21.439, 17.67], [-11.943, 10.886, 20.525], [-15.487, 13.665, 20.525], [-19.491, 12.276, 20.525], [-15.026, 17.832, 20.525], [-19.03, 16.443, 20.525], [-23.035, 15.054, 20.525], [-18.569, 20.611, 20.525], [-22.574, 19.222, 20.525], [-14.459, 11.35, 22.138], [-18.003, 14.128, 22.138], [-22.007, 12.739, 22.138], [-17.542, 18.296, 22.138], [-21.546, 16.906, 22.138], [-13.998, 15.517, 22.138], [-21.085, 21.074, 22.138], [-25.09, 19.685, 22.138], [-12.971, 13.202, 24.536], [-16.514, 15.98, 24.536], [-20.519, 14.591, 24.536], [-16.053, 20.148, 24.536], [-20.058, 18.759, 24.536], [-24.062, 17.37, 24.536], [-16.975, 11.813, 24.536], [-23.602, 21.537, 24.536], [-11.943, 10.886, 26.149], [-15.487, 13.665, 26.149], [-19.491, 12.276, 26.149], [-15.026, 17.832, 26.149], [-19.03, 16.443, 26.149], [-23.035, 15.054, 26.149], [-18.569, 20.611, 26.149], [-22.574, 19.222, 26.149]]}, "structure_relaxed_by_DFT": {"cell_angstrom": [[-2.622, 11.114, 0.0], [-11.553, 0.0, 0.0], [0.0, 0.0, 31.649]], "elements": ["Ti", "Ti", "Ti", "Ti", "Ti", "Ti", "Ti", "Ti", "Ti", "Ti", "Ti", "Ti", "N", "N", "N", "N", "Ti", "Ti", "Ti", "Ti", "N", "N", "N", "N", "Ti", "Ti", "Ti", "Ti", "N", "N", "N", "N", "Ti", "Ti", "Ti", "Ti", "Ti", "Ti", "Ti", "Ti", "Ti", "Ti", "Ti", "Ti", "N", "N", "N", "N", "Ti", "Ti", "Ti", "Ti", "Ti", "Ti", "Ti", "Ti", "Ti", "Ti", "Ti", "Ti", "N", "N", "N", "N", "Ti", "Ti", "Ti", "Ti", "N", "N", "N", "N", "Ti", "Ti", "Ti", "Ti", "Ti", "Ti", "Ti", "Ti", "Ti", "Ti", "Ti", "Ti", "N", "N", "N", "N", "Ti", "Ti", "Ti", "Ti", "N", "N", "N", "N", "Bi", "Bi", "Bi", "Bi", "Bi", "Bi", "Bi", "Bi", "Bi", "Bi", "Bi", "Bi", "Bi", "Bi", "Bi", "Bi", "Bi", "Bi", "Bi", "Bi", "Bi", "Bi", "Bi", "Bi", "Bi", "Bi", "Bi", "Bi", "Bi", "Bi", "Bi", "Bi", "Bi", "Bi", "Bi", "Bi", "Bi", "Bi", "Bi", "Bi", "Bi", "Bi", "Bi", "Bi", "Bi", "Bi", "Bi", "Bi"], "positions_angstrom": [[-7.024, 7.767, 5.558], [-2.825, 2.21, 5.558], [-12.801, 7.767, 5.558], [-8.602, 2.21, 5.558], [-4.102, 8.171, 5.78], [-11.456, 2.614, 5.78], [-9.879, 8.171, 5.78], [-5.68, 2.614, 5.78], [-5.883, 10.481, 5.756], [-1.684, 4.924, 5.756], [-11.659, 10.481, 5.756], [-7.46, 4.924, 5.756], [-8.65, 6.56, 5.5], [-4.451, 1.003, 5.5], [-2.874, 6.56, 5.5], [-10.228, 1.003, 5.5], [-2.934, 10.905, 5.914], [-10.287, 5.348, 5.914], [-8.71, 10.905, 5.914], [-4.511, 5.348, 5.914], [-5.776, 8.736, 6.795], [-1.577, 3.179, 6.795], [-11.552, 8.736, 6.795], [-7.353, 3.179, 6.795], [-8.59, 6.606, 7.736], [-4.391, 1.049, 7.736], [-2.814, 6.606, 7.736], [-10.167, 1.049, 7.736], [-2.904, 10.907, 7.95], [-10.258, 5.35, 7.95], [-8.68, 10.907, 7.95], [-4.482, 5.35, 7.95], [-5.704, 7.018, 7.94], [-1.505, 1.461, 7.94], [-11.48, 7.018, 7.94], [-7.281, 1.461, 7.94], [-7.427, 9.274, 7.915], [-3.228, 3.717, 7.915], [-13.203, 9.274, 7.915], [-9.004, 3.717, 7.915], [-4.554, 9.689, 8.15], [-11.908, 4.132, 8.15], [-10.331, 9.689, 8.15], [-6.132, 4.132, 8.15], [-7.354, 7.538, 9.091], [-3.155, 1.981, 9.091], [-13.13, 7.538, 9.091], [-8.931, 1.981, 9.091], [-2.786, 10.963, 10.03], [-10.118, 5.37, 10.028], [-8.527, 10.898, 10.023], [-4.335, 5.343, 10.01], [-7.247, 5.869, 10.337], [-3.034, 0.339, 10.386], [-1.463, 5.9, 10.354], [-8.812, 0.33, 10.328], [-9.058, 8.03, 10.139], [-4.848, 2.479, 10.172], [-3.259, 8.079, 10.176], [-10.627, 2.498, 10.157], [-4.456, 9.762, 10.259], [-11.816, 4.187, 10.225], [-10.222, 9.737, 10.227], [-6.028, 4.174, 10.232], [-6.178, 8.615, 10.361], [-1.992, 3.05, 10.374], [-11.927, 8.581, 10.359], [-7.754, 3.035, 10.375], [-9.064, 6.424, 11.417], [-4.843, 0.869, 11.405], [-3.257, 6.458, 11.36], [-10.649, 0.926, 11.412], [-4.376, 9.651, 12.343], [-11.741, 4.145, 12.241], [-10.113, 9.668, 12.263], [-5.911, 4.073, 12.273], [-7.058, 10.35, 12.674], [-2.853, 4.845, 12.606], [-12.797, 10.366, 12.472], [-8.592, 4.78, 12.629], [-5.073, 6.831, 12.278], [-0.872, 1.312, 12.582], [-10.813, 6.868, 12.462], [-6.633, 1.287, 12.343], [-6.082, 8.585, 12.431], [-1.876, 3.078, 12.414], [-11.827, 8.614, 12.446], [-7.625, 3.031, 12.516], [-7.754, 7.502, 12.593], [-3.574, 1.989, 12.756], [-1.99, 7.57, 12.696], [-9.336, 1.968, 12.681], [-2.624, 0.265, 12.537], [-12.591, 5.85, 12.593], [-8.392, 0.245, 12.583], [-6.798, 5.785, 12.56], [-14.203, 10.426, 14.814], [-19.869, 11.976, 14.984], [-23.57, 12.458, 16.864], [-18.108, 18.181, 14.732], [-21.962, 16.675, 15.913], [-13.164, 14.75, 14.701], [-23.205, 19.673, 14.729], [-26.24, 18.849, 15.967], [-16.132, 13.065, 15.505], [-18.618, 15.02, 14.919], [-21.126, 14.127, 17.437], [-17.257, 17.93, 17.591], [-20.339, 18.866, 17.572], [-24.666, 16.587, 17.333], [-17.358, 10.178, 15.553], [-24.49, 21.052, 17.257], [-12.009, 10.791, 20.021], [-15.552, 13.57, 20.021], [-19.557, 12.18, 20.021], [-15.091, 17.737, 20.021], [-19.096, 16.348, 20.021], [-23.1, 14.959, 20.021], [-18.635, 20.516, 20.021], [-22.639, 19.126, 20.021], [-14.525, 11.254, 21.634], [-18.068, 14.033, 21.634], [-22.073, 12.643, 21.634], [-17.607, 18.2, 21.634], [-21.612, 16.811, 21.634], [-14.064, 15.422, 21.634], [-21.151, 20.979, 21.634], [-25.156, 19.589, 21.634], [-13.036, 13.106, 24.032], [-16.58, 15.885, 24.032], [-20.584, 14.496, 24.032], [-16.119, 20.052, 24.032], [-20.123, 18.663, 24.032], [-24.128, 17.274, 24.032], [-17.041, 11.717, 24.032], [-23.667, 21.442, 24.032], [-12.009, 10.791, 25.645], [-15.552, 13.57, 25.645], [-19.557, 12.18, 25.645], [-15.091, 17.737, 25.645], [-19.096, 16.348, 25.645], [-23.1, 14.959, 25.645], [-18.635, 20.516, 25.645], [-22.639, 19.126, 25.645]]}, "work_of_adhesion_is_capped": "The calculated work to part is larger than the metal's own work of cohesion, so the work of adhesion is the latter. The work to part is the interface's, and a margin of under about 0.1 J/m² doesn't settle which would break first.", "notes_on_the_results": {"warnings": ["The first layer's atoms have moved sideways against one another by 1.4 Å in rms, so that layer has turned or rearranged under the rest of the film, and the results are for that structure. In PET-MAD this placing takes 1.05 J/m² to part, against a median of 0.93 for all 16.", "Relaxed from where they part, the two sides would give 1.59 J/m². The work to part is less, since a side lies lower when it's relaxed as it was first made.", "In every placing that PET-MAD tried, some atom left its layer, so this interface is not abrupt."]}, "run_times": ["search of a film's placings with PET-MAD (144 atoms): 145 s on 16 vCPUs (Intel Xeon).", "r²SCAN+rVV10 relaxation of a slab, 6 runs (48 to 144 atoms): 112 to 1,162 s each on 16 vCPUs (AMD EPYC, Intel Xeon)."]}